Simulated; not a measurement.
{"formula": "LiMn2O4", "space_group": "C2/m", "property": "magnetic ground state among collinear orders", "method": {"name": "r²SCAN+U (U = 1.7 eV on Mn)", "program": "dft", "known_error": "On oxides and halides with a U in our tests, it told rightly whether a magnet has a net moment or is an antiferromagnet in 158 of 184, missed measured ordered moments by 0.3 μB on average, and gave an order to 10 of 11 that really have none. Its competing phases and elements may have used one too. Put on one zero, their energies agreed within 0.13 meV per atom in nine of ten, but about one magnetic run in fifty ended in another state."}, "notes": ["The moments are spins alone, and a site's is that within a sphere whose radius is about 0.4 of its atom's shortest bond.", "A label such as Mn3 counts that element's sites, in the structure's order.", "In our tests on oxides, the gap in r²SCAN with a U missed measured ones by 0.5 eV on average, and was about as often too wide as too narrow.", "With a U, an order of the d orbitals can distort a crystal far more than it really does."], "caution": "Some of these results are doubtful; see the notes after them.", "structure": {"cell": {"a": 10.359, "b": 5.682, "c": 5.727, "beta": 123.2}, "sites": [["Li", "4i", 0.3878, 0, 0.6369], ["Mn", "2a", 0, 0, 0], ["Mn", "2c", 0, 0, 0.5], ["Mn", "4e", 0.25, 0.25, 0], ["O", "4i", 0.2518, 0, 0.2223], ["O", "4i", 0.2529, 0, 0.7818], ["O", "8j", 0.0271, 0.2264, 0.7763]], "relaxed_in": "r²SCAN+U (U = 1.7 eV on Mn)", "starting_structure": "a measured one from the Crystallography Open Database"}, "values": {"magnetic_order": "ferrimagnetic", "kind_of_order_is_decided_in_this_method": true, "net_moment_μB_per_formula_unit": 3.0, "magnetisation_T": 0.5, "site_moments_μB": {"Mn3": 2.65, "Mn2": 3.35, "Mn1": -3.33, "O1": -0.06, "O2": 0.05}, "list_of_orders_from_another_structure_or_filling": [{"order": "spins opposed in all of the Mn–Mn pairs at 2.89 Å and all at 2.92 Å", "energy_meV_per_magnetic_atom": -22}, {"order": "spins opposed in half of the Mn–Mn pairs at 2.89 Å and all at 2.92 Å", "energy_meV_per_magnetic_atom": -12.3}, {"order": "the ground state's order (spins opposed in none of the Mn–Mn pairs at 2.89 Å and all at 2.92 Å)", "energy_meV_per_magnetic_atom": -7.8}, {"order": "spins opposed in half of the Mn–Mn pairs at 2.89 Å and half at 2.92 Å", "energy_meV_per_magnetic_atom": -6.4}, {"order": "parallel spins", "energy_meV_per_magnetic_atom": 0}]}, "ground_state": {"method": "r²SCAN+U", "program": "dft", "energy_above_hull_meV_per_atom": 3}, "notes_on_the_results": {"notes": ["By their coarse meshes of k-points, the list's energies can be several meV off.", "The runs in the list of orders had another structure, spin state or filling of the orbitals than the ground state, so their energies don't measure the coupling of its spins.", "The crystal's structure is within 0.1 Å of space group Imma.", "The crystal's relaxation began in space group Fd-3m with 14 atoms in the primitive cell, and didn't keep that symmetry.", "Spins are parallel out to 2.84 Å, and opposed in all of the Mn1–Mn2 pairs at 2.86 Å and in all of the Mn1–Mn3 pairs at 2.95 Å.", "This is the lowest state found from 14 collinear starts. The list's distances and energies, per Mn, are from rougher runs with fewer k-points, on the structure to which parallel spins first relaxed. With the two compared states relaxed and with the full k-points, this state lies 7.7 meV per Mn below parallel spins. The order that is lowest in the list ends 1.9 meV per Mn above this one. The list leaves out further states, from −1.0 up.", "Parallel spins gain 82 meV per Mn by a distortion that changes the crystal's symmetry, to which an opposed order led, and the comparison allows for that.", "The electrons with a U may settle in several states, and this is the lowest that a search found in this cell. The orbitals with a U have less symmetry than the starting structure, and the atoms were free to follow."]}}